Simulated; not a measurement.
{"material": "WGe₂ on 6H-SiC(000-1)", "family": "contacts to silicon carbide", "design": {"semiconductor": "6H-SiC", "face": "(000-1)", "contact": "WGe2"}, "name": "WGe₂ on 6H-SiC(000-1)", "semiconductor": "6H-SiC", "semiconductor_face": "(000-1)", "contact": "WGe2", "contact_structure": "MoSi₂ type", "contact_space_group": "I4/mmm", "spin": "none, so any magnetic order is left out", "terminating_element": null, "segregated_element": null, "method": "Periodic cells of alternating semiconductor and contact, each with two interfaces and its own orientation of the contact, which takes the strain. The learned potential PET-MAD chose each cell's endings and arrangement. Our DFT code then relaxed all but the semiconductor's middle in r²SCAN (PAW, 480 eV). A barrier joins r²SCAN's Fermi level to the bulk's HSE06 band edges through the electrostatic potential in that middle, with spin–orbit coupling in the valence edge. It is the named face's, and the interface energy is the mean of that face's and the opposite one's. The interface energy is against the bulk semiconductor and the strained contact, whose strain energy is the learned potential's, at the chemical potentials given, which are in the middle of any range that is left free, and against the pure element for any added atoms. That with no reservoir has each cell at the potentials that favour it least, of those that the two crystals allow. A relaxation has settled once its forces are under 0.12 eV/Å and the next step promises under 0.03 eV, or once they are under 0.35 eV/Å and two steps have gained under 0.03 eV.", "check_against_measurements": {"summary": "This method failed its comparison with measurements on such contacts. Against 8 published barriers of cleanly laid or reacted contacts on bare 6H-SiC, it was 0.39 eV off (root mean square), and 0.18 eV too high on average. Seven more, on oxygen-covered 3C-SiC, were 0.71 eV too low. Over all 15, the difference between two contacts was 0.51 eV off, which is worse than the 0.41 eV of predicting none, and had the right sign in only 12 of 23 pairs that differ by 0.2 eV or more. Most compounds, and interface energies, are unchecked. The calculated gaps are 0.11 to 0.14 eV under the measured ones in Hara's thesis (Kyoto University). So these values are this method's, and aren't known to be a real contact's.", "properties": {}}, "notes": ["on this polar face the barrier is rough, as the potential's slope in the semiconductor's middle is followed in a straight line to the face", "every interface is clean and at 0 K; the search lets the outer 3 to 4 Å of each crystal mix, which for a reactive metal can take up most or all of the contact, as that may be only 11 Å thick", "the search is short and can miss the lowest arrangement, and the barriers have no image lowering or band bending", "the k-mesh is shifted to leave out the zone's centre, so states at a band's very edge aren't sampled; a negative barrier means that the Fermi level lies in the band, and its size is rough", "VASP supplied the band edges' small steps from the k-mesh to the true extrema, and the spin–orbit shift", "the search could add or remove outer atoms, so the element that meets the contact needn't be the one that usually ends this face"], "electron_barrier_eV": 1.41, "hole_barrier_eV": 1.5, "hse06_band_gap_eV": 2.91, "interface_energy_J_per_m2": 2.1, "interface_energy_with_no_reservoir_J_per_m2": 2.27, "values_are": "means over the cells", "cells_without_a_result": 0, "barrier_standard_error_eV": 0.19, "barrier_standard_error_is": "from the 0.27 eV by which such a contact's cells usually scatter", "chemical_potentials_against_the_elements_eV": {"Si": -0.36, "C": -0.36, "W": 0.13, "Ge": 0.13}, "cells": [{"contact_face": "(110)", "contact_strains_percent": [0.0, -0.5], "area_angstrom2": 57.4, "formula": "C56Ge36Si61W17", "electron_barrier_eV": 1.29, "hole_barrier_eV": 1.62, "interface_energy_J_per_m2": 2.04, "rough_electron_barrier_at_the_opposite_face_eV": 1.03, "k_mesh": [4, 4, 1], "largest_force_eV_per_angstrom": 0.118, "relaxation_settled": true, "thickest_mixed_layer_angstrom": 0.0, "contact_atoms": 53, "contact_atoms_over_3.6_angstrom_from_the_semiconductors": 36, "structure_from_the_learned_potential": {"lattice_angstrom": [[6.153, 5.329, 0.0], [-7.692, 2.664, 0.0], [0.733, 0.639, 36.469]], "species": ["Ge", "Ge", "Ge", "Ge", "W", "W", "Ge", "Ge", "W", "W", "Ge", "Ge", "Ge", "Ge", "Ge", "Ge", "Si", "Si", "Si", "Si", "Si", "Si", "Si", "C", "C", "C", "C", "C", "C", "C", "Si", "Si", "Si", "Si", "Si", "Si", "Si", "C", "C", "C", "C", "C", "C", "C", "Si", "Si", "Si", "Si", "Si", "Si", "Si", "C", "C", "C", "C", "C", "C", "C", "Si", "Si", "Si", "Si", "Si", "Si", "Si", "C", "C", "C", "C", "C", "C", "C", "Si", "Si", "Si", "Si", "Si", "Si", "Si", "C", "C", "C", "C", "C", "C", "C", "Si", "Si", "Si", "Si", "Si", "Si", "Si", "C", "C", "C", "C", "C", "C", "C", "Si", "Si", "Si", "Si", "Si", "Si", "Si", "C", "C", "C", "C", "C", "C", "C", "Si", "Si", "Si", "Si", "Si", "Si", "Si", "C", "C", "C", "C", "C", "C", "C", "Si", "Ge", "Si", "Si", "Si", "Si", "W", "W", "Ge", "Ge", "Ge", "W", "W", "Ge", "Ge", "W", "W", "Ge", "W", "Ge", "Ge", "Ge", "Ge", "Ge", "Ge", "Ge", "Ge", "Ge", "Ge", "Ge", "W", "W", "W", "Ge", "Ge", "Ge", "Ge", "Ge", "Ge", "W", "W", "W"], "cartesian_positions_angstrom": [[1.015, 2.535, -15.298], [-1.08, 0.816, -15.291], [0.479, 5.242, -15.284], [-2.125, 6.1, -15.241], [-6.218, 2.51, -15.34], [-1.586, 3.488, -15.29], [-4.103, 4.325, -14.921], [-3.705, 1.668, -14.95], [3.026, 4.355, -15.213], [-0.01, 1.709, -13.116], [4.521, 4.788, -12.821], [1.539, 4.019, -12.822], [-5.114, 4.328, -12.64], [-2.586, 1.862, -12.697], [-0.425, 7.395, -12.801], [-1.084, 4.095, -12.798], [0.004, 1.764, -10.533], [1.558, 4.428, -10.385], [-0.018, 7.121, -10.404], [4.582, 4.451, -10.37], [-1.516, 4.433, -10.398], [-3.062, 1.796, -10.342], [-4.626, 4.431, -10.308], [1.533, 6.223, -9.818], [-1.553, 6.215, -9.804], [-3.064, 3.571, -9.758], [-1.531, 0.893, -9.754], [3.078, 3.551, -9.733], [0.015, 3.545, -9.782], [-6.17, 3.546, -9.74], [1.536, 6.222, -7.883], [0.006, 3.547, -7.884], [-1.533, 0.892, -7.867], [-1.541, 6.218, -7.879], [-6.163, 3.552, -7.861], [-3.068, 3.558, -7.855], [3.074, 3.556, -7.844], [-0.0, 5.33, -7.269], [3.073, 5.337, -7.254], [-4.613, 2.666, -7.259], [-1.542, 7.987, -7.248], [-1.532, 2.668, -7.251], [-3.074, 5.334, -7.248], [1.537, 2.664, -7.244], [-4.614, 2.664, -5.353], [-3.073, 5.33, -5.347], [-1.534, 2.666, -5.35], [0.001, 5.329, -5.357], [-0.0, -0.003, -5.348], [1.538, 2.664, -5.347], [3.075, 5.334, -5.35], [-6.153, 3.551, -4.724], [3.078, 3.555, -4.725], [-3.076, 3.552, -4.725], [-1.536, 6.215, -4.722], [-1.538, 0.888, -4.724], [0.002, 3.554, -4.723], [1.536, 6.218, -4.725], [-6.153, 3.553, -2.831], [3.077, 3.553, -2.831], [-3.077, 3.553, -2.831], [-1.538, 6.217, -2.831], [-1.538, 0.888, -2.831], [0.0, 3.553, -2.831], [1.538, 6.217, -2.831], [0.0, 1.776, -2.204], [1.538, 4.441, -2.204], [-4.615, 4.441, -2.204], [4.615, 4.441, -2.204], [-3.077, 1.776, -2.204], [-1.538, 4.441, -2.204], [0.0, 7.105, -2.204], [0.0, 1.776, -0.317], [1.538, 4.441, -0.317], [-4.615, 4.441, -0.317], [4.615, 4.441, -0.317], [-3.077, 1.776, -0.317], [-1.538, 4.441, -0.317], [0.0, 7.105, -0.317], [-4.615, 2.664, 0.307], [-3.077, 5.329, 0.307], [-1.538, 2.664, 0.307], [0.0, 5.329, 0.307], [0.0, 0.0, 0.307], [1.538, 2.664, 0.307], [3.077, 5.329, 0.307], [-4.615, 2.664, 2.2], [-3.077, 5.329, 2.2], [-1.538, 2.664, 2.2], [0.0, 5.329, 2.2], [0.0, 0.0, 2.2], [1.538, 2.664, 2.2], [3.077, 5.329, 2.2], [0.0, 1.776, 2.831], [1.538, 4.441, 2.831], [-4.615, 4.441, 2.831], [4.615, 4.441, 2.831], [-3.077, 1.776, 2.831], [-1.538, 4.441, 2.831], [0.0, 7.105, 2.831], [0.004, 1.774, 4.706], [1.547, 4.438, 4.724], [-4.613, 4.446, 4.727], [4.609, 4.434, 4.715], [-3.086, 1.786, 4.718], [-1.542, 4.428, 4.724], [-0.003, 7.101, 4.714], [-6.146, 3.553, 5.332], [3.079, 3.552, 5.4], [-3.091, 3.56, 5.388], [-1.544, 6.203, 5.328], [-1.547, 0.889, 5.299], [0.015, 3.547, 5.341], [1.537, 6.214, 5.354], [-1.516, 0.891, 7.162], [0.013, 3.548, 7.228], [-1.543, 6.227, 7.209], [-6.169, 3.531, 7.217], [1.53, 6.203, 7.242], [-3.091, 3.556, 7.308], [3.085, 3.552, 7.323], [-1.527, 2.675, 7.757], [-0.014, 0.001, 7.773], [-0.015, 5.304, 7.836], [3.088, 5.36, 7.87], [-4.639, 2.638, 7.9], [1.554, 2.64, 7.914], [-3.066, 5.334, 7.962], [3.592, 5.622, 9.664], [-1.386, 2.448, 9.716], [-5.192, 2.325, 9.702], [-0.176, 5.599, 9.717], [1.244, 2.155, 9.747], [-2.657, 5.788, 9.798], [-0.042, 0.044, 9.969], [-0.94, 4.089, 11.702], [1.639, 3.58, 11.684], [-3.522, 1.784, 11.692], [-3.488, 4.857, 11.855], [-5.54, 3.375, 11.936], [3.861, 4.834, 11.956], [-1.12, 6.655, 12.048], [-0.432, 1.493, 12.055], [-2.369, 5.83, 14.189], [0.665, 2.347, 14.211], [0.199, 4.976, 14.064], [-3.926, 1.432, 14.269], [-1.895, 3.203, 14.117], [2.735, 4.093, 14.187], [-6.434, 2.349, 14.229], [-4.466, 4.096, 14.228], [-1.396, 0.486, 14.223], [-3.391, 4.988, 16.55], [-0.321, 1.454, 16.526], [1.222, 5.88, 16.541], [-1.39, 6.718, 16.543], [1.69, 3.19, 16.543], [-2.92, 2.298, 16.528], [-5.477, 3.222, 16.558], [3.772, 4.96, 16.529], [-0.853, 4.09, 16.524], [2.774, 4.098, 18.89], [-1.889, 3.213, 18.929], [-6.477, 2.324, 18.878], [-1.397, 0.529, 18.887], [0.143, 4.95, 18.881], [-4.424, 4.072, 18.942], [0.682, 2.319, 18.871], [-3.916, 1.402, 18.837], [-2.402, 5.886, 18.859]]}, "structure_relaxed_in_r2scan": {"lattice_angstrom": [[6.153, 5.329, 0.0], [-7.692, 2.664, 0.0], [0.773, 0.604, 36.423]], "species": ["Ge", "Ge", "Ge", "Ge", "W", "W", "Ge", "Ge", "W", "W", "Ge", "Ge", "Ge", "Ge", "Ge", "Ge", "Si", "Si", "Si", "Si", "Si", "Si", "Si", "C", "C", "C", "C", "C", "C", "C", "Si", "Si", "Si", "Si", "Si", "Si", "Si", "C", "C", "C", "C", "C", "C", "C", "Si", "Si", "Si", "Si", "Si", "Si", "Si", "C", "C", "C", "C", "C", "C", "C", "Si", "Si", "Si", "Si", "Si", "Si", "Si", "C", "C", "C", "C", "C", "C", "C", "Si", "Si", "Si", "Si", "Si", "Si", "Si", "C", "C", "C", "C", "C", "C", "C", "Si", "Si", "Si", "Si", "Si", "Si", "Si", "C", "C", "C", "C", "C", "C", "C", "Si", "Si", "Si", "Si", "Si", "Si", "Si", "C", "C", "C", "C", "C", "C", "C", "Si", "Si", "Si", "Si", "Si", "Si", "Si", "C", "C", "C", "C", "C", "C", "C", "Si", "Ge", "Si", "Si", "Si", "Si", "W", "W", "Ge", "Ge", "Ge", "W", "W", "Ge", "Ge", "W", "W", "Ge", "W", "Ge", "Ge", "Ge", "Ge", "Ge", "Ge", "Ge", "Ge", "Ge", "Ge", "Ge", "W", "W", "W", "Ge", "Ge", "Ge", "Ge", "Ge", "Ge", "W", "W", "W"], "cartesian_positions_angstrom": [[1.033, 2.531, -15.273], [-1.051, 0.802, -15.265], [0.478, 5.263, -15.217], [-2.135, 6.078, -15.224], [-6.211, 2.519, -15.33], [-1.626, 3.467, -15.183], [-4.123, 4.339, -14.838], [-3.696, 1.661, -14.988], [3.024, 4.361, -15.142], [0.006, 1.721, -13.107], [4.557, 4.846, -12.824], [1.533, 3.966, -12.828], [-5.132, 4.143, -12.608], [-2.508, 2.064, -12.724], [-0.431, 7.304, -12.79], [-1.075, 4.246, -12.778], [0.004, 1.762, -10.518], [1.56, 4.419, -10.409], [-0.013, 7.124, -10.392], [4.572, 4.454, -10.391], [-1.518, 4.44, -10.379], [-3.059, 1.81, -10.356], [-4.631, 4.414, -10.298], [1.542, 6.222, -9.83], [-1.555, 6.223, -9.797], [-3.062, 3.571, -9.737], [-1.539, 0.896, -9.758], [3.076, 3.54, -9.738], [0.016, 3.546, -9.775], [-6.175, 3.54, -9.715], [1.54, 6.22, -7.892], [0.009, 3.546, -7.887], [-1.535, 0.892, -7.875], [-1.544, 6.22, -7.881], [-6.165, 3.548, -7.855], [-3.068, 3.558, -7.847], [3.076, 3.551, -7.853], [0.001, 5.331, -7.269], [3.073, 5.333, -7.253], [-4.613, 2.661, -7.249], [-1.546, 7.987, -7.239], [-1.531, 2.666, -7.245], [-3.074, 5.333, -7.237], [1.538, 2.663, -7.238], [-4.614, 2.661, -5.352], [-3.074, 5.331, -5.345], [-1.534, 2.665, -5.35], [0.001, 5.33, -5.361], [-0.004, -0.003, -5.348], [1.537, 2.664, -5.348], [3.074, 5.332, -5.354], [-6.154, 3.551, -4.721], [3.077, 3.554, -4.72], [-3.076, 3.552, -4.721], [-1.536, 6.216, -4.72], [-1.54, 0.888, -4.72], [0.001, 3.556, -4.721], [1.537, 6.216, -4.722], [-6.153, 3.553, -2.831], [3.077, 3.553, -2.831], [-3.077, 3.553, -2.831], [-1.538, 6.217, -2.831], [-1.538, 0.888, -2.831], [0.0, 3.553, -2.831], [1.538, 6.217, -2.831], [0.0, 1.776, -2.204], [1.538, 4.441, -2.204], [-4.615, 4.441, -2.204], [4.615, 4.441, -2.204], [-3.077, 1.776, -2.204], [-1.538, 4.441, -2.204], [0.0, 7.105, -2.204], [0.0, 1.776, -0.317], [1.538, 4.441, -0.317], [-4.615, 4.441, -0.317], [4.615, 4.441, -0.317], [-3.077, 1.776, -0.317], [-1.538, 4.441, -0.317], [0.0, 7.105, -0.317], [-4.615, 2.664, 0.307], [-3.077, 5.329, 0.307], [-1.538, 2.664, 0.307], [0.0, 5.329, 0.307], [0.0, 0.0, 0.307], [1.538, 2.664, 0.307], [3.077, 5.329, 0.307], [-4.615, 2.664, 2.2], [-3.077, 5.329, 2.2], [-1.538, 2.664, 2.2], [0.0, 5.329, 2.2], [0.0, 0.0, 2.2], [1.538, 2.664, 2.2], [3.077, 5.329, 2.2], [0.0, 1.776, 2.831], [1.538, 4.441, 2.831], [-4.615, 4.441, 2.831], [4.615, 4.441, 2.831], [-3.077, 1.776, 2.831], [-1.538, 4.441, 2.831], [0.0, 7.105, 2.831], [0.0, 1.78, 4.709], [1.543, 4.442, 4.726], [-4.615, 4.451, 4.729], [4.605, 4.439, 4.717], [-3.087, 1.79, 4.721], [-1.544, 4.434, 4.725], [-0.005, 7.106, 4.718], [-6.15, 3.562, 5.33], [3.074, 3.558, 5.395], [-3.092, 3.564, 5.381], [-1.551, 6.21, 5.323], [-1.55, 0.893, 5.303], [0.012, 3.551, 5.34], [1.535, 6.219, 5.35], [-1.522, 0.893, 7.169], [-0.003, 3.56, 7.229], [-1.555, 6.238, 7.202], [-6.182, 3.541, 7.214], [1.522, 6.21, 7.238], [-3.095, 3.56, 7.3], [3.071, 3.56, 7.321], [-1.534, 2.676, 7.767], [-0.02, 0.004, 7.776], [-0.031, 5.32, 7.823], [3.077, 5.362, 7.878], [-4.643, 2.65, 7.884], [1.535, 2.653, 7.919], [-3.08, 5.34, 7.945], [3.552, 5.643, 9.671], [-1.416, 2.444, 9.722], [-5.162, 2.345, 9.673], [-0.196, 5.61, 9.698], [1.211, 2.151, 9.734], [-2.7, 5.806, 9.766], [-0.017, 0.016, 9.987], [-0.795, 4.06, 11.653], [1.759, 3.398, 11.752], [-3.789, 1.433, 11.624], [-3.348, 4.698, 11.808], [-5.505, 3.332, 11.92], [3.959, 4.729, 11.92], [-1.044, 6.6, 12.031], [-0.458, 1.455, 12.039], [-2.329, 5.808, 14.16], [0.749, 2.284, 14.165], [0.262, 4.925, 14.038], [-3.861, 1.382, 14.287], [-1.827, 3.16, 14.054], [2.805, 4.056, 14.193], [-6.388, 2.304, 14.223], [-4.39, 4.035, 14.206], [-1.34, 0.453, 14.217], [-3.334, 4.951, 16.541], [-0.262, 1.415, 16.53], [1.275, 5.843, 16.527], [-1.328, 6.682, 16.536], [1.747, 3.154, 16.545], [-2.854, 2.266, 16.522], [-5.412, 3.182, 16.556], [3.832, 4.92, 16.526], [-0.799, 4.053, 16.515], [2.831, 4.075, 18.891], [-1.838, 3.183, 18.939], [-6.412, 2.283, 18.872], [-1.337, 0.491, 18.872], [0.196, 4.915, 18.878], [-4.369, 4.05, 18.924], [0.729, 2.297, 18.856], [-3.853, 1.357, 18.831], [-2.334, 5.854, 18.831]]}}, {"contact_face": "(110)", "contact_strains_percent": [-1.8, -2.3], "area_angstrom2": 73.8, "formula": "C81Ge48Si81W21", "electron_barrier_eV": 1.54, "hole_barrier_eV": 1.37, "interface_energy_J_per_m2": 2.17, "rough_electron_barrier_at_the_opposite_face_eV": 1.64, "k_mesh": [4, 4, 1], "largest_force_eV_per_angstrom": 0.301, "relaxation_settled": true, "thickest_mixed_layer_angstrom": 0.0, "contact_atoms": 69, "contact_atoms_over_3.6_angstrom_from_the_semiconductors": 48, "structure_from_the_learned_potential": {"lattice_angstrom": [[9.23, 0.0, 0.0], [4.615, 7.993, 0.0], [-0.663, -3.857, 37.183]], "species": ["Ge", "Ge", "Ge", "Ge", "Ge", "Ge", "Ge", "Ge", "W", "W", "W", "W", "W", "W", "Ge", "Ge", "Ge", "Ge", "W", "W", "Ge", "Ge", "Ge", "Ge", "Si", "Si", "Si", "Si", "Si", "Si", "Si", "Si", "Si", "C", "C", "C", "C", "C", "C", "C", "C", "C", "Si", "Si", "Si", "Si", "Si", "Si", "Si", "Si", "Si", "C", "C", "C", "C", "C", "C", "C", "C", "C", "Si", "Si", "Si", "Si", "Si", "Si", "Si", "Si", "Si", "C", "C", "C", "C", "C", "C", "C", "C", "C", "Si", "Si", "Si", "Si", "Si", "Si", "Si", "Si", "Si", "C", "C", "C", "C", "C", "C", "C", "C", "C", "Si", "Si", "Si", "Si", "Si", "Si", "Si", "Si", "Si", "C", "C", "C", "C", "C", "C", "C", "C", "C", "Si", "Si", "Si", "Si", "Si", "Si", "Si", "Si", "Si", "C", "C", "C", "C", "C", "C", "C", "C", "C", "Si", "Si", "Si", "Si", "Si", "Si", "Si", "Si", "Si", "C", "C", "C", "C", "C", "C", "C", "C", "C", "Si", "Si", "Si", "Si", "Si", "Si", "Si", "Si", "Si", "C", "C", "C", "C", "C", "C", "C", "C", "C", "Si", "Si", "Si", "Si", "Si", "Si", "Si", "Si", "Si", "C", "C", "C", "C", "C", "C", "C", "C", "C", "Ge", "Ge", "Ge", "Ge", "Ge", "Ge", "Ge", "Ge", "W", "W", "W", "Ge", "Ge", "Ge", "Ge", "W", "W", "Ge", "Ge", "Ge", "Ge", "Ge", "Ge", "Ge", "Ge", "Ge", "Ge", "Ge", "Ge", "W", "W", "W", "W", "Ge", "Ge", "Ge", "Ge", "Ge", "Ge", "Ge", "Ge", "W", "W", "W", "W"], "cartesian_positions_angstrom": [[3.064, 3.153, -15.299], [3.064, 0.487, -15.301], [7.678, 0.504, -15.21], [7.679, 3.132, -15.201], [10.0, 7.131, -15.222], [5.359, 7.132, -15.219], [5.384, 4.503, -15.212], [9.974, 4.505, -15.224], [9.979, 1.823, -15.299], [5.376, 1.821, -15.303], [7.676, 5.803, -15.234], [12.296, 5.835, -15.219], [3.067, 1.814, -13.1], [7.678, 1.823, -12.937], [5.373, 0.503, -12.935], [0.759, 0.503, -12.93], [5.361, 3.115, -12.909], [10.001, 3.116, -12.91], [9.976, 5.816, -12.901], [5.383, 5.814, -12.897], [7.682, 7.15, -12.913], [3.066, 4.5, -12.902], [7.682, 4.483, -12.705], [12.293, 7.146, -12.617], [3.076, 1.777, -10.56], [9.158, 1.776, -10.446], [6.227, 1.777, -10.448], [9.274, 7.018, -10.431], [6.109, 7.019, -10.428], [10.731, 4.537, -10.43], [4.652, 4.536, -10.428], [7.691, 4.453, -10.322], [12.307, 7.095, -10.218], [1.514, 0.867, -9.878], [4.639, 0.867, -9.881], [3.077, 3.588, -9.883], [6.147, 3.556, -9.782], [9.236, 3.556, -9.784], [7.691, 6.22, -9.755], [7.692, 0.883, -9.687], [10.775, 6.226, -9.646], [4.608, 6.226, -9.645], [1.531, 0.883, -7.942], [4.623, 0.884, -7.944], [3.077, 3.568, -7.942], [9.236, 3.555, -7.88], [6.15, 3.555, -7.879], [7.692, 6.22, -7.868], [7.693, 0.892, -7.818], [10.768, 6.22, -7.795], [4.616, 6.219, -7.795], [1.55, 2.66, -7.293], [4.605, 2.661, -7.294], [3.077, 0.013, -7.286], [7.693, 2.676, -7.245], [6.143, 0.013, -7.228], [0.012, 0.012, -7.227], [9.223, 5.324, -7.231], [6.162, 5.325, -7.231], [3.077, 5.316, -7.22], [0.009, 0.008, -5.341], [1.544, 2.662, -5.375], [3.078, 5.32, -5.337], [3.078, 0.008, -5.373], [4.61, 2.661, -5.375], [6.16, 5.326, -5.342], [6.147, 0.008, -5.342], [7.693, 2.67, -5.35], [9.226, 5.326, -5.343], [7.692, 0.891, -4.716], [9.237, 3.548, -4.724], [10.767, 6.218, -4.715], [1.547, 0.893, -4.723], [3.077, 3.543, -4.723], [4.618, 6.218, -4.715], [4.608, 0.893, -4.723], [6.148, 3.547, -4.724], [7.693, 6.226, -4.722], [7.692, 0.888, -2.831], [9.23, 3.553, -2.831], [10.768, 6.217, -2.831], [1.538, 0.888, -2.831], [3.077, 3.553, -2.831], [4.615, 6.217, -2.831], [4.615, 0.888, -2.831], [6.153, 3.553, -2.831], [7.692, 6.217, -2.831], [6.153, 1.776, -2.204], [7.692, 4.441, -2.204], [9.23, 7.105, -2.204], [9.23, 1.776, -2.204], [10.768, 4.441, -2.204], [12.307, 7.105, -2.204], [3.077, 1.776, -2.204], [4.615, 4.441, -2.204], [6.153, 7.105, -2.204], [6.153, 1.776, -0.317], [7.692, 4.441, -0.317], [9.23, 7.105, -0.317], [9.23, 1.776, -0.317], [10.768, 4.441, -0.317], [12.307, 7.105, -0.317], [3.077, 1.776, -0.317], [4.615, 4.441, -0.317], [6.153, 7.105, -0.317], [0.0, 0.0, 0.307], [1.538, 2.664, 0.307], [3.077, 5.329, 0.307], [3.077, 0.0, 0.307], [4.615, 2.664, 0.307], [6.153, 5.329, 0.307], [6.153, 0.0, 0.307], [7.692, 2.664, 0.307], [9.23, 5.329, 0.307], [0.0, 0.0, 2.2], [1.538, 2.664, 2.2], [3.077, 5.329, 2.2], [3.077, 0.0, 2.2], [4.615, 2.664, 2.2], [6.153, 5.329, 2.2], [6.153, 0.0, 2.2], [7.692, 2.664, 2.2], [9.23, 5.329, 2.2], [6.153, 1.776, 2.831], [7.692, 4.441, 2.831], [9.23, 7.105, 2.831], [9.23, 1.776, 2.831], [10.768, 4.441, 2.831], [12.307, 7.105, 2.831], [3.077, 1.776, 2.831], [4.615, 4.441, 2.831], [6.153, 7.105, 2.831], [6.153, 1.77, 4.721], [7.693, 4.437, 4.719], [9.232, 7.104, 4.718], [9.228, 1.773, 4.727], [10.769, 4.441, 4.723], [12.3, 7.104, 4.724], [3.08, 1.768, 4.72], [4.617, 4.438, 4.717], [6.156, 7.101, 4.718], [7.686, 0.885, 5.362], [9.228, 3.554, 5.353], [10.76, 6.219, 5.359], [1.541, 0.881, 5.343], [3.079, 3.547, 5.335], [4.615, 6.216, 5.334], [4.619, 0.878, 5.35], [6.158, 3.547, 5.345], [7.698, 6.213, 5.35], [1.537, 0.878, 7.23], [3.075, 3.552, 7.219], [4.613, 6.217, 7.217], [4.622, 0.874, 7.237], [7.698, 6.215, 7.246], [6.171, 3.545, 7.235], [9.226, 3.552, 7.248], [10.757, 6.226, 7.256], [7.684, 0.883, 7.262], [10.762, 2.656, 7.826], [13.84, 7.985, 7.847], [7.698, 7.99, 7.876], [12.3, 5.339, 7.819], [4.625, 2.652, 7.81], [6.154, 5.328, 7.844], [9.228, 5.326, 7.914], [6.146, 0.002, 7.936], [7.704, 2.655, 7.9], [1.541, 2.653, 9.705], [3.071, -0.0, 9.776], [13.845, 7.955, 9.743], [4.62, 2.661, 9.685], [3.092, 5.35, 9.706], [6.134, 5.33, 9.741], [9.229, 5.319, 9.839], [6.14, 0.013, 9.879], [7.715, 2.644, 9.824], [1.518, 0.889, 10.319], [3.081, 3.564, 10.179], [7.681, 6.211, 10.42], [4.61, 6.196, 10.387], [4.58, 0.922, 10.443], [10.771, 6.209, 10.435], [6.16, 3.532, 10.303], [7.717, 0.877, 10.437], [9.257, 3.53, 10.428], [3.197, 3.671, 12.141], [1.506, 0.68, 12.336], [7.188, 6.269, 12.392], [4.123, 1.337, 12.45], [11.157, 5.896, 12.425], [9.772, 3.562, 12.415], [5.914, 3.795, 12.253], [8.056, 0.44, 12.404], [4.607, 6.044, 12.626], [9.37, 2.006, 14.614], [4.704, 1.928, 14.985], [7.016, 3.308, 14.442], [6.945, 0.667, 14.719], [9.291, 4.705, 14.85], [9.32, 7.269, 14.837], [7.031, 5.996, 14.947], [11.595, 5.989, 14.988], [4.704, 4.624, 14.837], [4.684, 7.311, 14.884], [2.423, 0.643, 14.938], [2.439, 3.306, 14.851], [7.016, 4.613, 17.155], [4.711, 0.633, 17.225], [11.627, 4.645, 17.222], [9.317, 0.666, 17.214], [7.016, 7.269, 17.236], [4.724, 3.28, 17.222], [11.625, 7.294, 17.214], [9.31, 3.268, 17.108], [7.035, 1.953, 17.223], [9.318, 5.952, 17.279], [2.376, 1.974, 17.233], [4.709, 5.972, 17.212], [4.709, 4.646, 19.569], [2.4, 0.67, 19.593], [9.321, 4.633, 19.561], [7.016, 0.656, 19.575], [4.703, 7.276, 19.568], [2.396, 3.279, 19.59], [9.327, 7.272, 19.584], [7.019, 3.261, 19.566], [4.702, 1.965, 19.581], [7.007, 5.956, 19.558], [9.325, 1.963, 19.59], [11.634, 5.958, 19.58]]}, "structure_relaxed_in_r2scan": {"lattice_angstrom": [[9.23, 0.0, 0.0], [4.615, 7.993, 0.0], [-0.66, -3.818, 37.226]], "species": ["Ge", "Ge", "Ge", "Ge", "Ge", "Ge", "Ge", "Ge", "W", "W", "W", "W", "W", "W", "Ge", "Ge", "Ge", "Ge", "W", "W", "Ge", "Ge", "Ge", "Ge", "Si", "Si", "Si", "Si", "Si", "Si", "Si", "Si", "Si", "C", "C", "C", "C", "C", "C", "C", "C", "C", "Si", "Si", "Si", "Si", "Si", "Si", "Si", "Si", "Si", "C", "C", "C", "C", "C", "C", "C", "C", "C", "Si", "Si", "Si", "Si", "Si", "Si", "Si", "Si", "Si", "C", "C", "C", "C", "C", "C", "C", "C", "C", "Si", "Si", "Si", "Si", "Si", "Si", "Si", "Si", "Si", "C", "C", "C", "C", "C", "C", "C", "C", "C", "Si", "Si", "Si", "Si", "Si", "Si", "Si", "Si", "Si", "C", "C", "C", "C", "C", "C", "C", "C", "C", "Si", "Si", "Si", "Si", "Si", "Si", "Si", "Si", "Si", "C", "C", "C", "C", "C", "C", "C", "C", "C", "Si", "Si", "Si", "Si", "Si", "Si", "Si", "Si", "Si", "C", "C", "C", "C", "C", "C", "C", "C", "C", "Si", "Si", "Si", "Si", "Si", "Si", "Si", "Si", "Si", "C", "C", "C", "C", "C", "C", "C", "C", "C", "Si", "Si", "Si", "Si", "Si", "Si", "Si", "Si", "Si", "C", "C", "C", "C", "C", "C", "C", "C", "C", "Ge", "Ge", "Ge", "Ge", "Ge", "Ge", "Ge", "Ge", "W", "W", "W", "Ge", "Ge", "Ge", "Ge", "W", "W", "Ge", "Ge", "Ge", "Ge", "Ge", "Ge", "Ge", "Ge", "Ge", "Ge", "Ge", "Ge", "W", "W", "W", "W", "Ge", "Ge", "Ge", "Ge", "Ge", "Ge", "Ge", "Ge", "W", "W", "W", "W"], "cartesian_positions_angstrom": [[3.071, 3.129, -15.326], [3.068, 0.456, -15.319], [7.683, 0.472, -15.22], [7.684, 3.108, -15.216], [10.0, 7.101, -15.247], [5.369, 7.103, -15.252], [5.384, 4.477, -15.234], [9.981, 4.479, -15.248], [9.99, 1.798, -15.342], [5.377, 1.79, -15.344], [7.686, 5.783, -15.324], [12.297, 5.8, -15.321], [3.072, 1.794, -13.14], [7.68, 1.802, -12.966], [5.372, 0.476, -12.928], [0.765, 0.473, -12.926], [5.348, 3.093, -12.894], [10.02, 3.09, -12.898], [9.978, 5.785, -12.933], [5.39, 5.787, -12.937], [7.687, 7.113, -12.904], [3.067, 4.517, -12.922], [7.688, 4.455, -12.676], [12.295, 7.129, -12.579], [3.075, 1.785, -10.586], [9.149, 1.788, -10.446], [6.233, 1.788, -10.448], [9.272, 7.016, -10.434], [6.108, 7.017, -10.434], [10.723, 4.547, -10.447], [4.656, 4.548, -10.447], [7.69, 4.449, -10.294], [12.306, 7.116, -10.195], [1.515, 0.874, -9.888], [4.637, 0.874, -9.889], [3.075, 3.593, -9.896], [6.144, 3.561, -9.768], [9.236, 3.561, -9.768], [7.69, 6.22, -9.743], [7.691, 0.898, -9.664], [10.779, 6.233, -9.638], [4.602, 6.233, -9.637], [1.529, 0.883, -7.946], [4.622, 0.884, -7.946], [3.075, 3.569, -7.951], [9.236, 3.556, -7.874], [6.144, 3.555, -7.874], [7.69, 6.224, -7.862], [7.691, 0.899, -7.804], [10.768, 6.221, -7.792], [4.614, 6.221, -7.792], [1.549, 2.661, -7.293], [4.601, 2.661, -7.293], [3.076, 0.014, -7.286], [7.69, 2.682, -7.232], [6.141, 0.014, -7.22], [0.01, 0.014, -7.219], [9.222, 5.327, -7.225], [6.159, 5.326, -7.225], [3.075, 5.316, -7.215], [0.007, 0.009, -5.338], [1.545, 2.663, -5.375], [3.076, 5.32, -5.336], [3.076, 0.01, -5.372], [4.607, 2.663, -5.375], [6.157, 5.327, -5.34], [6.145, 0.009, -5.338], [7.691, 2.673, -5.344], [9.225, 5.328, -5.34], [7.691, 0.893, -4.714], [9.236, 3.55, -4.72], [10.767, 6.219, -4.714], [1.544, 0.894, -4.722], [3.076, 3.546, -4.721], [4.616, 6.219, -4.714], [4.608, 0.894, -4.722], [6.146, 3.55, -4.72], [7.691, 6.226, -4.719], [7.692, 0.888, -2.831], [9.23, 3.553, -2.831], [10.768, 6.217, -2.831], [1.538, 0.888, -2.831], [3.077, 3.553, -2.831], [4.615, 6.217, -2.831], [4.615, 0.888, -2.831], [6.153, 3.553, -2.831], [7.692, 6.217, -2.831], [6.153, 1.776, -2.204], [7.692, 4.441, -2.204], [9.23, 7.105, -2.204], [9.23, 1.776, -2.204], [10.768, 4.441, -2.204], [12.307, 7.105, -2.204], [3.077, 1.776, -2.204], [4.615, 4.441, -2.204], [6.153, 7.105, -2.204], [6.153, 1.776, -0.317], [7.692, 4.441, -0.317], [9.23, 7.105, -0.317], [9.23, 1.776, -0.317], [10.768, 4.441, -0.317], [12.307, 7.105, -0.317], [3.077, 1.776, -0.317], [4.615, 4.441, -0.317], [6.153, 7.105, -0.317], [0.0, 0.0, 0.307], [1.538, 2.664, 0.307], [3.077, 5.329, 0.307], [3.077, 0.0, 0.307], [4.615, 2.664, 0.307], [6.153, 5.329, 0.307], [6.153, 0.0, 0.307], [7.692, 2.664, 0.307], [9.23, 5.329, 0.307], [0.0, 0.0, 2.2], [1.538, 2.664, 2.2], [3.077, 5.329, 2.2], [3.077, 0.0, 2.2], [4.615, 2.664, 2.2], [6.153, 5.329, 2.2], [6.153, 0.0, 2.2], [7.692, 2.664, 2.2], [9.23, 5.329, 2.2], [6.153, 1.776, 2.831], [7.692, 4.441, 2.831], [9.23, 7.105, 2.831], [9.23, 1.776, 2.831], [10.768, 4.441, 2.831], [12.307, 7.105, 2.831], [3.077, 1.776, 2.831], [4.615, 4.441, 2.831], [6.153, 7.105, 2.831], [6.152, 1.774, 4.72], [7.691, 4.441, 4.717], [9.228, 7.103, 4.717], [9.226, 1.776, 4.726], [10.764, 4.443, 4.722], [12.302, 7.105, 4.723], [3.076, 1.774, 4.718], [4.616, 4.438, 4.716], [6.155, 7.102, 4.716], [7.683, 0.887, 5.36], [9.223, 3.556, 5.352], [10.758, 6.222, 5.359], [1.538, 0.882, 5.342], [3.075, 3.552, 5.336], [4.616, 6.215, 5.333], [4.615, 0.881, 5.347], [6.158, 3.55, 5.346], [7.694, 6.215, 5.352], [1.531, 0.88, 7.227], [3.071, 3.556, 7.217], [4.611, 6.216, 7.213], [4.618, 0.877, 7.236], [7.696, 6.211, 7.244], [6.166, 3.547, 7.234], [9.221, 3.554, 7.244], [10.755, 6.225, 7.256], [7.681, 0.884, 7.258], [10.757, 2.659, 7.821], [13.835, 7.984, 7.842], [7.692, 7.989, 7.868], [12.298, 5.342, 7.822], [4.62, 2.654, 7.814], [6.153, 5.329, 7.844], [9.226, 5.326, 7.915], [6.142, 0.001, 7.928], [7.7, 2.656, 7.896], [1.532, 2.658, 9.696], [3.065, 0.004, 9.766], [13.835, 7.952, 9.731], [4.611, 2.663, 9.683], [3.096, 5.355, 9.706], [6.121, 5.342, 9.736], [9.224, 5.324, 9.845], [6.133, 0.01, 9.87], [7.708, 2.648, 9.82], [1.507, 0.892, 10.302], [3.076, 3.565, 10.184], [7.67, 6.218, 10.426], [4.608, 6.2, 10.386], [4.575, 0.926, 10.442], [10.773, 6.209, 10.446], [6.148, 3.541, 10.305], [7.708, 0.878, 10.428], [9.253, 3.53, 10.436], [3.197, 3.66, 12.118], [1.466, 0.687, 12.284], [7.218, 6.345, 12.391], [4.16, 1.28, 12.429], [11.157, 5.91, 12.421], [9.729, 3.554, 12.407], [5.93, 3.841, 12.225], [8.016, 0.415, 12.367], [4.62, 6.047, 12.644], [9.41, 2.015, 14.65], [4.722, 1.92, 15.0], [7.045, 3.322, 14.381], [6.972, 0.693, 14.647], [9.326, 4.713, 14.841], [9.352, 7.281, 14.849], [7.064, 5.997, 14.94], [11.61, 6.0, 14.992], [4.736, 4.624, 14.818], [4.684, 7.308, 14.881], [2.446, 0.675, 14.901], [2.462, 3.305, 14.819], [7.022, 4.617, 17.142], [4.728, 0.637, 17.228], [11.641, 4.648, 17.222], [9.328, 0.677, 17.199], [7.036, 7.278, 17.214], [4.735, 3.29, 17.226], [11.635, 7.298, 17.22], [9.321, 3.278, 17.113], [7.041, 1.953, 17.26], [9.332, 5.958, 17.287], [2.396, 1.98, 17.251], [4.72, 5.972, 17.206], [4.716, 4.657, 19.583], [2.413, 0.669, 19.588], [9.331, 4.643, 19.573], [7.02, 0.659, 19.583], [4.715, 7.287, 19.576], [2.406, 3.295, 19.591], [9.337, 7.274, 19.599], [7.027, 3.279, 19.568], [4.713, 1.971, 19.577], [7.015, 5.964, 19.554], [9.334, 1.972, 19.571], [11.649, 5.97, 19.585]]}}], "notes_on_the_results": {"notes": ["the search could add or remove atoms at the chemical potentials given, as if from a reservoir, and the interface energy includes what that gained; had the two crystals been their only source, with pure elements left over, the same cells would give 2.27 J/m², or less if those elements reacted in turn"]}, "run_times": ["structure search with the learned potential PET-MAD, 2 runs (170 to 231 atoms): 815 to 1,066 s each on 16 vCPUs (AMD EPYC).", "r²SCAN relaxation in our DFT code, 2 runs (170 to 231 atoms): 297 to 357 s each on 16 vCPUs (Intel Xeon).", "r²SCAN single point in our DFT code (170 atoms): 1,015 s on 16 vCPUs (Intel Xeon).", "r²SCAN single point in our DFT code (231 atoms): 364 s on 16 vCPUs (Intel Xeon)."]}